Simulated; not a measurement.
{"formula": "NaCaZnScSi4O12", "space_group": "C2", "property": "orbital make-up of the electronic states", "method": {"name": "r²SCAN, with Löwdin's projections of the states", "program": "our DFT code", "known_error": "In our tests on 61 crystals, our DFT code and VASP agreed within 0.05 eV on a centre and 1 point on a share nine times in ten, but another choice of orbitals often changes a share by 10 to 60% of itself, and typically moves a centre by 0.1 eV, or by 0.3 for an early metal's d and 0.7 for a metal's p."}, "notes": ["Our DFT code projects the states on free atoms' orbitals, made orthogonal by Löwdin's method, and our own script averages over energy, so counts and shares are approximate.", "A shell's centre is the mean energy of the middle 80% of its filled states, over all its element's atoms, and its marks are the means around their 10% and 90% points. Its count includes its share of the bonds, so a formally empty shell has one too.", "What a shell has below the lowest energy that is counted, as in the 2s bands of N, O and F, is left out, so its count can be short.", "In our tests against measurement (in arXiv:1505.05245 and arXiv:2007.11150), r²SCAN put the d states of Zn and Cd 1.6 to 3.2 eV too high.", "Energies are from the valence-band top, and states are counted down to −12 eV, or −17 for Zn 3d. A shell may have gaps between its marks, so its centre is a mean and needn't be a level. Weight in a distant band can pull a mark far out, and the centre too.", "The shares of the highest filled and the lowest empty state are means over any states that are degenerate with them. Those within 0.3 eV can differ, since a flatter band nearby can outweigh that state.", "The rest of the states lies in shells that aren't named, such as most elements' outer s, or in no orbital, as between the atoms. At the lowest empty state it is so large that the named shells are a poor description. Most metals' empty p shells aren't projected on, so their neighbours' counts and shares take in part of that weight.", "The empty d shell of Ca is projected on for the shares, and not for the counts.", "The d shells of Ca and Sc are wide enough to take in part of the neighbours' states, so their weight in the filled states can be too high.", "The remaining notes are on the crystal's structure and ground state.", "The gap in r²SCAN is typically 20 to 30% too narrow, by our tests."], "structure": {"cell": {"a": 9.832, "b": 8.977, "c": 5.295, "beta": 106.19}, "sites": [["Na", "2a", 0, -0.0004, 0], ["Ca", "2b", 0, 0.3959, 0.5], ["Zn", "2a", 0, 0.5994, 0], ["Sc", "2b", 0, 0.7975, 0.5], ["Si", "4c", 0.2111, 0.1075, 0.511], ["Si", "4c", 0.2112, 0.2887, 0.0131], ["O", "4c", 0.1176, 0.6108, 0.4011], ["O", "4c", 0.1183, 0.7808, 0.8939], ["O", "4c", 0.1379, 0.4462, 0.9278], ["O", "4c", 0.1411, 0.9477, 0.4368], ["O", "4c", 0.149, 0.2151, 0.2473], ["O", "4c", 0.1505, 0.1859, 0.7408]], "relaxed_in": "r²SCAN", "starting_structure": "a calculated one from the Materials Project"}, "values": {"filled_shells": {"Zn 3d": {"electrons_per_atom": 10.0, "centre_eV": -3.58, "lower_mark_eV": -4.9, "upper_mark_eV": -1.3}, "Sc 3d": {"electrons_per_atom": 1.2, "centre_eV": -3.08, "lower_mark_eV": -5.2, "upper_mark_eV": -1.1}, "Si 3p": {"electrons_per_atom": 0.9, "centre_eV": -4.57, "lower_mark_eV": -7.0, "upper_mark_eV": -1.8}, "O 2p": {"electrons_per_atom": 5.2, "centre_eV": -2.76, "lower_mark_eV": -6.0, "upper_mark_eV": -0.7}}, "shares_within_0.3_eV_of_the_valence_band_top_percent": {"O 2p": 82, "Zn 3d": 14, "Si 3p": 1, "the rest": 2}, "shares_within_0.3_eV_of_the_conduction_band_bottom_percent": {"Sc 3d": 83, "O 2p": 6, "Si 3p": 2, "Ca 3d": 1, "the rest": 8}, "shares_of_the_highest_filled_state_percent": {"O 2p": 83, "Zn 3d": 13, "Si 3p": 1, "the rest": 2}, "shares_of_the_lowest_empty_state_percent": {"Ca 3d": 2, "O 2p": 2, "Sc 3d": 1, "the rest": 96}}, "ground_state": {"method": "r²SCAN", "program": "our DFT code", "energy_above_hull_meV_per_atom": 4, "magnetic_order": "none"}, "run_times": {"this_property": ["Our DFT code, r²SCAN single point with density of states, 2 runs (20 atoms, 80 k-points, 891-point k-mesh for the density of states): 59 to 65 s each on 16 vCPUs (Intel Xeon).", "Of these, the runs added for the analysis of the shells (methods run: r²SCAN) used 17 vCPU-minutes.", "Of these, the runs added for the analysis of the band edges (methods run: r²SCAN) used 16 vCPU-minutes.", "A calculation may also rest on runs that weren't added for it."]}}